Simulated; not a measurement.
{"property": "hyperfine couplings of a paramagnetic defect, as ESR and ENDOR would see them", "host": "diamond", "formula": "C", "defect": "S on a site of C", "symbol": "S_C", "charge": -1, "spin_S": "1/2", "method": "Every coupling is calculated by DFT, and not measured, in the plane-wave PAW program VASP 6.6.1 (a patched build), with the tensors as in Szász, Hornos, Marsman and Gali (Phys. Rev. B 88, 075202). Each is under its method's name: the screened hybrid HSE06; DD-PBE0, an unscreened hybrid with a share of 1/ε∞ = 0.173 of exact exchange (with ε∞ from r²SCAN in our DFT code); the meta-GGA r²SCAN; or the GGA PBEsol. With less exact exchange a trapped carrier tends to spread further. The cell has 216 sites, on r²SCAN's lattice from our DFT code, with the Γ point alone, a cutoff of 400 eV and the PAW files C and S_GW. The starting structure and the spin came from an earlier search over sites, shapes and spins, in r²SCAN and HSE06 in our DFT code. HSE06 relaxed it at that spin, aiming at forces under 0.05 eV/Å. Each method was then made self-consistent at that one structure and spin, from HSE06's orbitals. The contact term includes VASP's perturbative term for the core's polarisation at C, which VASP finds with a GGA's potential in every method. It leaves out the frozen core's polarisation at S. The calculation is scalar-relativistic, with no spin–orbit coupling, and so has no g shift and no orbital term. It has no vibrations either. Nuclear spins, moments and abundances are from EasySpin's table, after Stone (IAEA INDC(NDS)-0658 and 0650).", "lab_check": "For nuclei other than transition-metal guests' own, the method passed its check against 73 measured couplings of 45 centres: HSE06's median error in a coupling's size was 7%, with 65 within 30%. DD-PBE0's was 7%, r²SCAN's 10% and PBEsol's 19%. HSE06's median error in 16 measured quadrupole couplings' sizes was 8%, and 58 of 71 centres had the point group of their source's model. Signs weren't checked, and many of the measured values were read from abstracts or from others' tables. Another 8 measured centres have no finished calculation.", "known_error": "In tests in HSE06 on a few centres, the largest coupling of the atom with the most spin changed by up to 7% in a cell twice as large (5 centres, in SiC, AlN, Si₃N₄ and HfO₂), by up to 3% with a higher cutoff and finer grids (9 centres), and by under 1% when relaxed further (10). In the first two of those tests, weaker couplings changed by up to 11% and 6%. All of those were at the Γ point. For five more centres in smaller cells of InGaZnO₄, In₂O₃ and ZnO, three of them at a mean-value point, the higher cutoff and finer grids changed none by over 4%. In narrower gaps the spin reaches further, and the errors are larger: for Se⁺ in Si, in PBEsol, 512 sites on a mesh changed the nearest Si's coupling by about 20%, and a weaker one by over a factor of two. Each PAW file was tested on a few small radicals or free ions, against all-electron X2C in PySCF in the same functional, with the coupling's operator by our own code. Each isotope below has VASP's error in a for the worst test with s-like spin, and for the worst with pure p or d spin, whose a comes from polarisation alone, where there was such a test. Those errors are percentages of the all-electron HSE06 value, and a positive one lies on the side away from zero. With p or d spin, much of r²SCAN's and PBEsol's difference from HSE06 in a is this error in the core's treatment, so b and the atoms' spins compare the functionals more fairly. The field gradients weren't tested in that way. Quadrupole couplings of B, Zn, Ga, Ge and In may be somewhat off. Searching 61 defects again, with three times the random moves, found a lower state at 7 of their 183 stable charges (4%).", "definitions": "Couplings are for H = S·A·I, with the state's whole spin S, and include the sign of the isotope's magnetic moment. The isotropic part a is the contact term. The axial part b is half of the dipolar principal value of largest size, so an axial tensor has a + 2b along its axis and a − b across it. At g = 2, 28.0 MHz splits a line by 1 mT. Vzz is the electric field gradient's principal value of largest size, and η is |Vxx − Vyy|/|Vzz|. In the methods other than HSE06, b and Vzz are from the principal values whose axes lie nearest to HSE06's. An atom's spin is the net spin, in electrons, of all the space that is nearer to it than to any other atom, so a vacancy's is shared among its neighbours. The parts by angular momentum are those within its PAW sphere, which misses much of a diffuse orbital and can take in some of a neighbour's. Places are in Å from the defect's middle. They and the axes are in the Cartesian frame of the primitive cell below. A small v is a vacancy.", "notes": ["In HSE06 13% of the net spin lies on the half of the cell's atoms that are furthest from the defect and from its main spins, so its couplings probably depend on the cell's size."], "structure_in_HSE06": {"in_words": "One S lies on a 4-fold site of C, with 4 C at 1.71 to 1.80 Å.", "atoms_as_element_x_y_z_spin": ["S 0.00 0.00 0.00 0.27", "C -1.11 0.67 -1.11 0.02", "C 1.11 0.67 1.11 0.02", "C 0.94 -1.19 -0.94 0.09", "C -0.95 -1.20 0.95 0.09"]}, "spin_on_all_atoms_by_element": {"HSE06": {"C": 0.73, "S": 0.27}, "DD-PBE0": {"C": 0.74, "S": 0.26}, "r²SCAN": {"C": 0.74, "S": 0.26}, "PBEsol": {"C": 0.79, "S": 0.21}}, "isotopes": {"³³S": {"I": "3/2", "γ/2π_MHz/T": 3.272, "Q_barn": -0.0678, "natural_abundance_percent": 0.76, "tests_on_radicals": {"with s-like spin": {"all_electron_a_in_HSE06_MHz": 230, "VASP's_error_percent": {"HSE06": 1, "r²SCAN": -3, "PBEsol": 3}}, "with pure p spin": {"all_electron_a_in_HSE06_MHz": 34.3, "VASP's_error_percent": {"HSE06": -1, "r²SCAN": -18, "PBEsol": 18}}, "VASP's_error_in_b_in_HSE06_percent": 0}}, "¹³C": {"I": "1/2", "γ/2π_MHz/T": 10.708, "natural_abundance_percent": 1.07, "tests_on_radicals": {"with s-like spin": {"all_electron_a_in_HSE06_MHz": 288, "VASP's_error_percent": {"HSE06": 1, "r²SCAN": 9, "PBEsol": 5}}, "with pure p spin": {"all_electron_a_in_HSE06_MHz": 83.2, "VASP's_error_percent": {"HSE06": 5, "r²SCAN": 40, "PBEsol": 19}}, "VASP's_error_in_b_in_HSE06_percent": 3}}}, "about_the_shells": "No symmetry was imposed on the runs. The approximate point group has those of the crystal's operations that keep the nearby atoms within 0.07 Å (0.2 Å in a flexible network, if its bonds match), and the main spins and their couplings within 15%, in HSE06 or on a mesh if one was run. Spins and tensors are averaged over it, since the supercell and its k-point often have less symmetry than the defect. Where they split like nuclei by more than that, the group found is too low. A shell is the nuclei of one element that lie about as far from the defect's middle and whose principal values match within about 5% of the largest, by symmetry or by chance. Its values are their mean, and its place, neighbours and axis are those of one of them. Only the defect's own atoms, those with the most spin and the most strongly coupled are given, and none that lies nearly as close to the defect's image in the next cell. The values are for one frozen structure, whose spin can be gathered on fewer atoms than ESR finds. A real centre that hops or tunnels between like distortions shows their average, and one on another of the host's sites may differ.", "approximate_point_group": "C2v", "shells": [{"nucleus": "³³S", "count": 1, "role": "the defect's own and the one with the most spin in HSE06", "place_Å": "0.00 0.00 0.00", "neighbours": "4 C at 1.71 to 1.80 Å", "spin_on_each_atom": {"HSE06": 0.267, "DD-PBE0": 0.256, "r²SCAN": 0.265, "PBEsol": 0.214}, "spin_in_its_sphere_in_HSE06": {"s": 0.007, "p": 0.133, "d": 0.069}, "isotropic_a_MHz": {"HSE06": 20.4, "DD-PBE0": 16.7, "r²SCAN": 31.7, "PBEsol": 14.0}, "axial_b_MHz": {"HSE06": 25.5, "DD-PBE0": 24.3, "r²SCAN": 24.3, "PBEsol": 19.6}, "principal_values_in_HSE06_MHz": [71.4, -5.47, -4.78], "axis_of_b_in_HSE06": "0.71 0.00 -0.71", "quadrupole_coupling_eQVzz/h_MHz": {"HSE06": 13.2, "DD-PBE0": 13.1, "r²SCAN": 12.7, "PBEsol": 12.3}, "η_in_HSE06": 0.73}, {"nucleus": "¹³C", "count": 2, "place_Å": "0.94 -1.19 -0.94", "from_the_nearest_atom_with_the_most_spin_Å": 1.79, "neighbours": "3 C at 1.52 to 1.53 Å and 1 S at 1.79 Å", "spin_on_each_atom": {"HSE06": 0.088, "DD-PBE0": 0.085, "r²SCAN": 0.084, "PBEsol": 0.072}, "spin_in_its_sphere_in_HSE06": {"s": 0.021, "p": 0.043}, "isotropic_a_MHz": {"HSE06": 165, "DD-PBE0": 158, "r²SCAN": 159, "PBEsol": 138}, "core's_part_of_a_in_HSE06_MHz": -5.7, "axial_b_MHz": {"HSE06": 7.89, "DD-PBE0": 7.56, "r²SCAN": 7.69, "PBEsol": 6.27}, "principal_values_in_HSE06_MHz": [180, 157, 156], "axis_of_b_in_HSE06": "-0.58 0.57 0.58"}, {"nucleus": "¹³C", "count": 2, "place_Å": "0.87 2.37 -0.87", "from_the_nearest_atom_with_the_most_spin_Å": 2.67, "neighbours": "4 C at 1.53 to 1.58 Å", "spin_on_each_atom": {"HSE06": 0.015, "DD-PBE0": 0.015, "r²SCAN": 0.014, "PBEsol": 0.015}, "spin_in_its_sphere_in_HSE06": {"s": 0.009, "p": 0.003}, "isotropic_a_MHz": {"HSE06": 73.2, "DD-PBE0": 73.0, "r²SCAN": 70.7, "PBEsol": 71.5}, "core's_part_of_a_in_HSE06_MHz": 1.63, "axial_b_MHz": {"HSE06": 0.56, "DD-PBE0": 0.55, "r²SCAN": 0.56, "PBEsol": 0.52}, "principal_values_in_HSE06_MHz": [74.3, 72.9, 72.3], "axis_of_b_in_HSE06": "0.36 0.86 -0.36"}, {"nucleus": "¹³C", "count": 4, "place_Å": "-0.91 2.43 -2.71", "from_the_nearest_atom_with_the_most_spin_Å": 3.75, "neighbours": "4 C at 1.52 to 1.55 Å", "spin_on_each_atom": {"HSE06": 0.012, "DD-PBE0": 0.012, "r²SCAN": 0.012, "PBEsol": 0.011}, "spin_in_its_sphere_in_HSE06": {"s": 0.004, "p": 0.005}, "isotropic_a_MHz": {"HSE06": 26.7, "DD-PBE0": 26.0, "r²SCAN": 25.5, "PBEsol": 24.0}, "core's_part_of_a_in_HSE06_MHz": -0.47, "axial_b_MHz": {"HSE06": 1.03, "DD-PBE0": 1.01, "r²SCAN": 1.08, "PBEsol": 0.88}, "principal_values_in_HSE06_MHz": [28.8, 25.7, 25.6], "axis_of_b_in_HSE06": "0.63 -0.36 0.69"}, {"nucleus": "¹³C", "count": 4, "place_Å": "2.70 -1.15 0.92", "from_the_nearest_atom_with_the_most_spin_Å": 3.07, "neighbours": "4 C at 1.53 to 1.56 Å", "spin_on_each_atom": {"HSE06": 0.008, "DD-PBE0": 0.008, "r²SCAN": 0.008, "PBEsol": 0.008}, "spin_in_its_sphere_in_HSE06": {"s": 0.003, "p": 0.003}, "isotropic_a_MHz": {"HSE06": 26.0, "DD-PBE0": 25.9, "r²SCAN": 24.4, "PBEsol": 25.8}, "core's_part_of_a_in_HSE06_MHz": 0.15, "axial_b_MHz": {"HSE06": 0.73, "DD-PBE0": 0.73, "r²SCAN": 0.8, "PBEsol": 0.69}, "principal_values_in_HSE06_MHz": [27.4, 25.5, 25.0], "axis_of_b_in_HSE06": "0.91 -0.20 0.35"}, {"nucleus": "¹³C", "count": 2, "place_Å": "1.79 -0.26 -1.79", "from_the_nearest_atom_with_the_most_spin_Å": 2.54, "neighbours": "4 C at 1.52 to 1.55 Å", "spin_on_each_atom": {"HSE06": 0.01, "DD-PBE0": 0.01, "r²SCAN": 0.009, "PBEsol": 0.01}, "spin_in_its_sphere_in_HSE06": {"s": 0.003, "p": -0.002}, "isotropic_a_MHz": {"HSE06": 25.3, "DD-PBE0": 25.8, "r²SCAN": 25.8, "PBEsol": 26.7}, "core's_part_of_a_in_HSE06_MHz": 1.22, "axial_b_MHz": {"HSE06": 0.65, "DD-PBE0": 0.62, "r²SCAN": 0.64, "PBEsol": 0.54}, "principal_values_in_HSE06_MHz": [26.6, 24.9, 24.4], "axis_of_b_in_HSE06": "-0.71 0.00 0.71"}, {"nucleus": "¹³C", "count": 2, "place_Å": "1.77 -3.82 -1.77", "from_the_nearest_atom_with_the_most_spin_Å": 4.57, "neighbours": "4 C at 1.54 to 1.55 Å", "spin_on_each_atom": {"HSE06": 0.004, "DD-PBE0": 0.004, "r²SCAN": 0.004, "PBEsol": 0.005}, "spin_in_its_sphere_in_HSE06": {"s": 0.002}, "isotropic_a_MHz": {"HSE06": 15.6, "DD-PBE0": 16.3, "r²SCAN": 17.0, "PBEsol": 18.5}, "core's_part_of_a_in_HSE06_MHz": 0.37, "axial_b_MHz": {"HSE06": -0.13, "DD-PBE0": -0.12, "r²SCAN": -0.14, "PBEsol": -0.12}, "principal_values_in_HSE06_MHz": [15.8, 15.6, 15.3], "axis_of_b_in_HSE06": "0.71 0.00 0.71"}, {"nucleus": "¹³C", "count": 2, "place_Å": "-1.11 0.67 -1.11", "from_the_nearest_atom_with_the_most_spin_Å": 1.71, "neighbours": "3 C at 1.44 to 1.54 Å and 1 S at 1.71 Å", "spin_on_each_atom": {"HSE06": 0.021, "DD-PBE0": 0.021, "r²SCAN": 0.024, "PBEsol": 0.018}, "spin_in_its_sphere_in_HSE06": {"s": 0.001, "p": 0.006}, "isotropic_a_MHz": {"HSE06": 6.71, "DD-PBE0": 6.22, "r²SCAN": 12.4, "PBEsol": 4.09}, "core's_part_of_a_in_HSE06_MHz": -1.26, "axial_b_MHz": {"HSE06": 1.55, "DD-PBE0": 1.45, "r²SCAN": 2.05, "PBEsol": 1.07}, "principal_values_in_HSE06_MHz": [9.8, 6.58, 3.74]}], "agreement_between_methods": {"about": "Each is against HSE06. The overlap is 1 − Σ|s − s′|/Σ(|s| + |s′|) over all atoms, and is 1 where their spins are the same. The counts and the mean are over the shells above that have a principal value of 5 MHz or more in HSE06, and the mean is of the changes' sizes, in the principal value whose axis lies nearest to that of HSE06's largest.", "DD-PBE0": {"overlap_of_the_atoms'_spins": 0.98, "shells_with_the_same_sign_of_a": "8 of 8", "same_strongest_shell": true, "mean_change_in_the_largest_principal_value_percent": 4}, "r²SCAN": {"overlap_of_the_atoms'_spins": 0.97, "shells_with_the_same_sign_of_a": "8 of 8", "same_strongest_shell": true, "mean_change_in_the_largest_principal_value_percent": 14}, "PBEsol": {"overlap_of_the_atoms'_spins": 0.9, "shells_with_the_same_sign_of_a": "8 of 8", "same_strongest_shell": true, "mean_change_in_the_largest_principal_value_percent": 14}}, "host_crystal": {"space_group": "Fd-3m", "primitive_cell_Å": ["0.0000 1.7799 -1.7799", "-1.7799 -1.7799 0.0000", "0.0000 1.7799 1.7799"], "supercell_matrix": [[-3, 0, 3], [-3, 0, -3], [-3, -6, -3]], "nearest_image_Å": 10.7}, "run_times": ["a rough start in PBEsol or PBEsol+U, an HSE06 relaxation, and the couplings in HSE06 and then in the three other methods, in VASP (216 atoms): 5,192 s on 16 vCPUs (AMD EPYC)."]}